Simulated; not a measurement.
{"formula": "Sc2Ge2O7", "space_group": "C2/m", "property": "surface energy and band edges", "of": {"face": "(1 1 0)", "termination": "2 O, with Sc at 0.51 Å beneath it as cut"}, "method": {"name": "r²SCAN on a slab, with HSE06 for the band edges that are marked so", "program": "dft", "known_error": "In our tests on ten faces, ionisation energies were on average 0.4 eV off in HSE06 and 0.8 in r²SCAN, and up to 1.1 and 1.7 too low (MgO), and seven faces' affinities 0.3 and 0.4 eV off on average, and up to 0.9 and 1.2; the surface energy is untested."}, "notes": ["The band edges are the crystal's own, and leave out the face's states in the gap.", "The slab is bare and stoichiometric. A learned potential (PET-OMat) chose its cut and starting positions, from which r²SCAN relaxed it, with its middle held. A reconstruction may have been missed.", "The remaining notes are on the crystal's structure and ground state.", "The gap in r²SCAN is typically 20 to 30% too narrow, by our tests."], "structure": {"cell": {"a": 6.567, "b": 8.7, "c": 4.921, "beta": 102.69}, "sites": [["Sc", "4g", 0, 0.3094, 0], ["Ge", "4i", 0.2368, 0, 0.4037], ["O", "2c", 0, 0, 0.5], ["O", "4i", 0.4128, 0, 0.7295], ["O", "8j", 0.2382, 0.1669, 0.2045]], "relaxed_in": "r²SCAN", "starting_structure": "a calculated one from the Open Quantum Materials Database", "slab": {"atoms": 33, "thickness_A": 15.5, "surface_cell": {"a": 4.92, "b": 5.45, "gamma": 82.4}}}, "values": {"surface_energy_J_per_m2": 1.04, "ionisation_energy_eV": 8.01, "electron_affinity_eV": 2.94, "ionisation_energy_hse06_eV": 8.81, "electron_affinity_hse06_eV": 2.48, "gap_at_face_eV": 4.67, "filled_surface_states_above_valence_top_eV": 0.41, "tensile_surface_stress_averaged_over_directions_N_per_m": 1.9, "outer_atoms_move_out_from_slab_middle_A": {"O": {"least": -0.15, "greatest": 0.06}}}, "ground_state": {"method": "r²SCAN", "program": "dft", "energy_above_hull_meV_per_atom": 10, "magnetic_order": "none"}, "notes_on_the_results": {"notes": ["The cut breaks 15.0 Sc–O (2.12 to 2.18 Å) bonds per nm², besides 7.5 Ge–O (2.53 Å) contacts, for the two new faces together.", "The remaining notes are on the crystal's structure and ground state.", "The crystal lies 10 meV per atom above another structure of this formula, one from the Materials Project in space group Fd-3m."]}, "run_times": {"this_property": ["The learned potential PET-OMat, first guess at the structure, which DFT may not use (11 atoms): 12 s on 4 vCPUs (AMD EPYC).", "The learned potential PET-OMat, screening and relaxations of candidate slabs, 3 runs (at most 128 atoms): from 66 s (1 face) to 9.3 min (14 faces) on 16 vCPUs, summing to 12 min.", "r²SCAN relaxation in a fixed cell, 6 runs (cell with vacuum): from 35 s (22 atoms, 12 k-points, 5 steps) to 3.2 min (44 atoms, 9 k-points, 9 steps) on 16 vCPUs, summing to 11 min.", "r²SCAN single point, 6 runs: from 4 s (11 atoms, 100 k-points) to 15 s (22 atoms, 20 k-points, cell with vacuum) on 4 vCPUs (AMD EPYC), summing to 45 s.", "r²SCAN single point, 6 runs (cell with vacuum): from 14 s (33 atoms, 20 k-points) to 44 s (66 atoms, 12 k-points) on 16 vCPUs, summing to 2.5 min.", "r²SCAN single point with band energies, 3 runs (cell with vacuum): from 42 s (33 atoms, 20 k-points, bands at 38 k-points) to 2.5 min (66 atoms, 12 k-points, bands at 29 k-points) on 16 vCPUs (AMD EPYC), summing to 4.1 min.", "r²SCAN single point with band energies, 2 runs (11 atoms, bands at 1 k-point): 3 s (48 k-points) and 4 s (75 k-points) on 4 vCPUs (AMD EPYC).", "HSE06 single point with band energies (11 atoms, 48 k-points, bands at 2 k-points): 42 s on 16 vCPUs (Intel Xeon).", "HSE06 single point, 3 runs (cell with vacuum): from 1.8 min (22 atoms, 9 k-points) to 6.7 min (44 atoms, 6 k-points) on 16 vCPUs, summing to 11 min.", "Together these used 11 vCPU-hours.", "These runs were for 3 cuts of its faces together."]}}